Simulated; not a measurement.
{"formula": "La2Pd4Pt2P", "space_group": "I4/mmm", "property": "relaxed structure and formation energy", "method": {"name": "r²SCAN", "program": "our DFT code", "known_error": "On alloys and other crystals with few anions or none in our tests, it missed measured formation enthalpies by 0.05 eV per atom and volumes by 1.5% on average. Its competing phases and elements may have used any of our builds. Put on one zero, their energies agreed within 0.13 meV per atom in nine of ten, but about one magnetic run in fifty ended in another state."}, "notes": ["A learned potential took the relaxation's first steps, and DFT finished it. No distortion of lower symmetry was looked for, except any that an order of spins or orbitals brings, so the crystal may be unstable against one.", "The values with spin–orbit coupling rest on a further run, with no atom moved. All the others leave it out. In our tests on six compounds, our DFT code and VASP differed by 0.01 eV per atom on average in the coupling's effect on the formation energy.", "The hull is built from a list of measured and predicted phases of these elements, in the same method. Most of those were relaxed by a learned potential and then loosely by DFT, which in a few left the potential's cell as it was.", "In our tests the cohesive energies of 22 transition metals missed by 0.4 eV per atom on average, and a compound carries its elements' errors in proportion.", "The states at the Fermi level are averaged over about 0.1 eV.", "Our list of phases has no other structure of this formula, so none was compared."], "caution": "Some of these results are doubtful; see the notes after them.", "structure": {"cell": {"a": 6.158, "c": 8.925}, "sites": [["La", "4d", 0, 0.5, 0.25], ["Pd", "8h", 0.272, 0.272, 0], ["Pt", "4e", 0, 0, 0.264], ["P", "2a", 0, 0, 0]], "relaxed_in": "r²SCAN", "before_relaxation": {"source": "a calculated one from the Alexandria database", "space_group": "I4/mmm", "cell": {"a": 6.185, "c": 8.984}, "sites": [["La", "4d", 0, 0.5, 0.25], ["Pd", "8h", 0.271, 0.271, 0], ["Pt", "4e", 0, 0, 0.2634], ["P", "2a", 0, 0, 0]]}}, "values": {"formation_energy_eV_per_atom": -0.937, "energy_above_hull_meV_per_atom": 50, "cohesive_energy_eV_per_atom": 5.27, "band_gap_eV": 0.0, "states_at_fermi_level_per_eV_per_atom": 0.27, "unenhanced_sommerfeld_coefficient_mJ_per_K2_per_mol_of_atoms": 0.64, "density_g_per_cm3": 11.04, "volume_Å3_per_atom": 18.8, "magnetic_order": "none", "formation_energy_with_spin_orbit_eV_per_atom": -0.914, "band_gap_with_spin_orbit_eV": 0.0, "states_at_fermi_level_with_spin_orbit_per_eV_per_atom": 0.29, "dimensions_of_bonding": 3, "is_polar": false, "nearest_neighbours_Å": {"Pt–P": 2.36, "Pd–P": 2.37, "La–Pt": 3.08}, "neighbours": {"La": "4 Pt at 3.08 Å and 8 Pd at 3.12 Å [cuboctahedron]", "Pd": "1 P at 2.37 Å, 2 Pd at 2.81 Å, 2 Pt at 2.89 Å and 4 La at 3.12 Å", "Pt": "1 P at 2.36 Å, 4 Pd at 2.89 Å and 4 La at 3.08 Å", "P": "2 Pt at 2.36 Å and 4 Pd at 2.37 Å [PPt₂Pd₄ octahedron]"}, "lowest_mixture_of_other_formulas": [{"formula": "La2Pd8P", "space_group": "Amm2", "share_of_atoms": 0.611, "formation_energy_eV_per_atom": -0.81, "structure_is_from": "OQMD"}, {"formula": "La7Pt16", "space_group": "I-42m", "share_of_atoms": 0.155, "formation_energy_eV_per_atom": -1.148, "structure_is_by_analogy": true}, {"formula": "LaPtP", "space_group": "P6_3/mmc", "share_of_atoms": 0.141, "formation_energy_eV_per_atom": -1.553, "structure_is_from": "the Materials Project"}, {"formula": "La2Pt8P", "space_group": "Amm2", "share_of_atoms": 0.093, "formation_energy_eV_per_atom": -1.026, "structure_is_by_analogy": true}], "energy_above_that_mixture_meV_per_atom": 50}, "notes_on_the_results": {"notes": ["In a separate calculation of its elastic constants at 0 K, a strain lowered the structure's energy, so it came out mechanically unstable. These values are for it undistorted.", "The formation energy is relative to double hcp La, fcc Pd (ferromagnetic in r²SCAN, unlike the real metal; the moments lower that metal by about 10 meV per Pd atom), fcc Pt and black P (measured enthalpies usually start from red P or else from white P, which lies higher).", "No lower state came from starting with parallel spins."]}, "run_times": {"relaxation_and_ground_state": ["The learned potential PET-MAD, first guess at the structure, which DFT may not use (9 atoms): 14 s on 4 vCPUs (AMD EPYC).", "Our DFT code, r²SCAN single point, 5 runs (9 atoms): from 8 s (200 k-points, light settings) to 21 s (8×8×8 k-mesh) on 4 vCPUs (AMD EPYC), summing to 67 s.", "Our DFT code, r²SCAN relaxation (9 atoms, 6×6×6 k-mesh, 6 steps): 16 s on 4 vCPUs (AMD EPYC).", "Our DFT code, r²SCAN single point with band energies (9 atoms, 7×7×7 k-mesh, bands at 145 k-points): 10 s on 16 vCPUs (AMD EPYC).", "Our DFT code, r²SCAN single point with density of states (9 atoms, 5×5×5 k-mesh, 10×10×10 k-mesh for the density of states): 24 s on 4 vCPUs (AMD EPYC).", "Our DFT code, r²SCAN+SOC single point with density of states (9 atoms, 5×5×5 k-mesh, 10×10×10 k-mesh for the density of states): 25 s on 16 vCPUs (AMD EPYC).", "Together these used 17 vCPU-minutes."]}}